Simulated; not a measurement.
{"formula": "C13H17N3OS", "space_group": "P-1", "property": "spin–orbit splittings at the band edges", "method": {"name": "r²SCAN with spin–orbit coupling", "program": "dft", "known_error": "In our tests on 11 semiconductors with no atom heavier than tellurium, r²SCAN's split-off energies were typically 5% under the measured ones (in Carrier and Wei, arXiv:cond-mat/0403409), while its gaps are usually too narrow, and its spin splittings have had only one test against measurement (Sakano et al., arXiv:1205.3005)."}, "notes": ["The bands, and so the gap, were made self-consistent with spin–orbit coupling, with no atom moved.", "The crystal has an inversion, which with time reversal keeps every level twofold, so no band's spins are split.", "Coordinates of k are in the reciprocal axes of the conventional cell.", "The remaining notes are on the crystal's structure and ground state.", "In a crystal of molecules, the gap in r²SCAN+rVV10 was typically 35 to 45% narrower than by G₀W₀ in our tests."], "structure": {"cell": {"a": 6.242, "b": 9.465, "c": 11.18, "alpha": 77.31, "beta": 85.37, "gamma": 76.37}, "sites": [["C", "2i", 0.018, 0.2526, 0.4197], ["C", "2i", 0.0324, 0.1638, 0.5501], ["C", "2i", 0.1084, 0.9352, 0.8513], ["C", "2i", 0.2096, 0.3777, 0.2541], ["C", "2i", 0.2315, 0.3488, 0.9319], ["C", "2i", 0.2994, 0.3677, 0.4616], ["C", "2i", 0.307, 0.2757, 0.5909], ["C", "2i", 0.3258, 0.47, 0.8837], ["C", "2i", 0.3303, 0.6928, 0.1737], ["C", "2i", 0.3583, 0.2084, 0.9261], ["C", "2i", 0.3943, 0.6856, 0.8207], ["C", "2i", 0.428, 0.812, 0.1265], ["C", "2i", 0.4574, 0.5529, 0.1669], ["H", "2i", -0.0182, 0.8939, 0.8168], ["H", "2i", 0.0265, 0.812, 0.6406], ["H", "2i", 0.0663, 0.3634, 0.9733], ["H", "2i", 0.0891, 0.4844, 0.2493], ["H", "2i", 0.1146, 0.6455, 0.5853], ["H", "2i", 0.0726, 0.0561, 0.8276], ["H", "2i", 0.1286, 0.857, 0.4153], ["H", "2i", 0.1193, 0.8944, 0.9501], ["H", "2i", 0.1516, 0.3164, 0.1959], ["H", "2i", 0.1515, 0.057, 0.5537], ["H", "2i", 0.1657, 0.7086, 0.2154], ["H", "2i", 0.1867, 0.4774, 0.4587], ["H", "2i", 0.2912, 0.1116, 0.9631], ["H", "2i", 0.3472, 0.3356, 0.6558], ["H", "2i", 0.3387, 0.9236, 0.1319], ["H", "2i", 0.4322, 0.1713, 0.5954], ["H", "2i", 0.4642, 0.386, 0.4326], ["O", "2i", 0.0982, 0.2425, 0.6303], ["N", "2i", 0.2296, 0.2894, 0.3779], ["N", "2i", 0.2372, 0.6203, 0.8742], ["N", "2i", 0.4163, 0.4124, 0.2054], ["S", "2i", 0.3713, 0.8763, 0.7768]], "relaxed_in": "r²SCAN+rVV10", "starting_structure": "a measured one from the Crystallography Open Database"}, "values": {"r²SCAN_gap_without_the_coupling_eV": 3.48, "r²SCAN_gap_with_the_coupling_eV": 3.48, "valence_top_at": "near k = (−0.17, 0.46, 0.42)", "conduction_bottom_at": "near k = (0.5, 0.5, 0.17)", "valence_spin_splitting_meV": 0, "valence_spin_splitting_coefficient_α_eV_Å": 0, "conduction_spin_splitting_meV": 0, "conduction_spin_splitting_coefficient_α_eV_Å": 0}, "ground_state": {"method": "r²SCAN+rVV10", "program": "dft", "energy_above_hull_meV_per_atom": 192, "magnetic_order": "none"}, "notes_on_the_results": {"notes": ["Without the coupling, neither edge is a threefold level that lies clear of the other bands, so no split-off energy is given.", "The remaining notes are on the crystal's structure and ground state.", "Its volume ends 7% smaller than in the measured structure from which it began. The calculation leaves out thermal and zero-point expansion."]}, "run_times": {"this_property": ["r²SCAN single point, 2 runs (70 atoms): 10 s (24 k-points) and 47 s (72 k-points) on 16 vCPUs (Intel Xeon).", "r²SCAN single point with band energies, 3 runs (70 atoms, 24 k-points): from 20 s (bands at 15 k-points) to 41 s (bands at 67 k-points) on 16 vCPUs (Intel Xeon), summing to 98 s.", "r²SCAN+SOC single point with band energies (70 atoms, 24 k-points, with a search for the band edges over many further k-points): 20 s on 16 vCPUs (AMD EPYC).", "Together these used 47 vCPU-minutes."]}}